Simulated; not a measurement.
{"property": "migration barrier of a dopant or an impurity", "host": "Ge", "host_structure": "diamond-cubic", "guest": "Ti", "defect": "interstitial Ti", "charge": 1, "unpaired_electrons": 3, "choice_of_charge": "A rough first look in r²SCAN tried the charges +2, +1 and 0, and set aside 0, for which it had no lowest form that held its carriers. This one was taken as the lowest of the rest over part of the gap. It needn't be the stable one at a given Fermi level.", "definition": "The highest point of the lowest path that was found on which the guest can travel without end in at least one direction, counted from the defect's lowest form (a form is a relaxed local minimum), at a fixed charge and spin. As for diffusion in equilibrium, the path needn't pass through that form, though a guest that starts there has to get out of it first. The guest may take a host atom's site while that atom stays beside it (within 3.3 Å for the lowest form, unless the path has a lower one, and about 4.7 Å on the way, or 0.3 Å more in the larger cell). It leaves out the energy to form the defect, and any trapping at others.", "method": "Plane-wave PAW DFT in our DFT code, on the host's r²SCAN lattice, with the supercell fixed and all atoms free. Forms were relaxed from many starts and joined by climbing-image elastic bands, in r²SCAN at 420 eV, in 64 sites with 2×2×2 k-points. The search then went on from its low forms and hops in 216 sites with one mean-value k-point. In all it took 73 relaxations and 28 bands in r²SCAN. r²SCAN's barrier is from single points on the deciding structures, at 520 eV with 2×2×2 k-points. HSE06's adds to each of those the change from r²SCAN to HSE06 in the 64-site cell, where both relaxed the forms and the bands. HSE06 had no search of its own. The number of unpaired electrons was held, and a path on which it changes could be lower. A charged cell has a uniform background, and no correction, which would nearly cancel in a barrier. There is no zero-point, thermal, spin–orbit or added dispersion term.", "known_errors": "Against measured barriers of interstitials, r²SCAN missed 13 in covalent semiconductors, mostly silicon, by 0.11 eV on average (at worst 0.75 too low); 5 of H, Li and He in TiO₂, SnO₂ and In₂O₃ by 0.42 eV on average (at worst 1.15 too low); and 10 loosely measured ones, most in nitrides, by 0.43 eV on average (at worst 1.15 too low). HSE06 did about as well. None was of a halogen or in HfO₂, ZrO₂ or Al₂O₃, and a measured barrier can include trapping or be along a harder direction. The search can miss a lower form or path. A second one, with other random starts and twice the effort, moved 3 of 97 barriers by over 0.1 eV. VASP, on the same structures, came within 0.02 eV of 18 r²SCAN barriers of closed-shell defects in hosts with a gap, on average, and 0.11 at worst.", "migration_barrier_eV": {"r2SCAN": 1.24, "HSE06": 1.26}, "r2SCAN_barrier_is_for_travel": "in all three dimensions", "directions": {"about": "These are r²SCAN's as relaxed, and those by extent count from form A. Directions and planes are in the conventional cell, and stand for their equivalents, which together may span more dimensions than one path does. All but the lowest had a lighter search, and so are upper bounds.", "r2SCAN_barriers_by_extent_of_travel_eV": {"in all three dimensions": 1.23}}, "path": {"about": "Structures and energies here are r²SCAN's as relaxed, before the final single points, and energies count from form A. A letter stands for all of a form's copies by symmetry, and a hop may be taken either way. Up to five of the lowest forms are listed, with those on the path. Other atoms than those named may lie well off their sites.", "forms": {"A": {"r2SCAN_energy_eV": 0.0, "is": "Ti between the sites. Nearest to the guest are 4 Ge at 2.57 Å and 6 Ge at 2.89 to 2.90 Å."}}, "hops": [{"hop": 1, "between": ["A", "A"], "largest_moves": "Ti by 2.5 Å", "r2SCAN_energies_along_it_eV": [0.0, 0.74, 1.23, 1.03, 0.28, 0.0], "is_the_highest": true, "its_moments_or_occupations_change_on_the_way": true}], "a_sequence_of_hops_that_repeats": [1], "at_the_highest_saddle": "Nearest to the guest are 6 Ge at 2.51 to 2.58 Å."}, "other_spins_with_energies_over_this_lowest_form": [{"unpaired_electrons": 1, "lowest_form_eV": {"r2SCAN_in_the_smaller_cell": 0.23}, "top_of_its_path_eV": {"r2SCAN_in_the_smaller_cell": 1.18}}], "r2SCAN_as_relaxed_by_sites_in_the_supercell_eV": {"64": 1.25, "216": 1.23, "64, for the larger cell's form and saddle": 1.25}, "structures": {"about": "The cells are the host's r²SCAN ones. The atoms are those within 4.5 Å of the guest, in Å from it, as r²SCAN relaxed them. The saddle needn't lie beside the lowest form.", "space_group": "Fd-3m (227)", "conventional_cell_ang": [[5.675, 0.0, 0.0], [0.0, 5.675, 0.0], [0.0, 0.0, 5.675]], "supercell_ang": [[0.0, -17.025, 0.0], [-17.025, 0.0, 0.0], [0.0, 0.0, -17.025]], "lowest_form": ["Ti 0.00 0.00 0.00", "Ge -1.48 1.48 -1.48", "Ge 1.49 1.48 1.49", "Ge 1.49 -1.49 -1.48", "Ge -1.48 -1.49 1.49", "Ge -2.89 0.00 0.00", "Ge 0.00 2.89 0.00", "Ge 0.00 0.00 -2.89", "Ge 0.00 -0.01 2.90", "Ge 0.00 -2.90 0.00", "Ge 2.90 0.00 0.00"], "highest_saddle": ["Ti 0.00 0.00 0.00", "Ge -0.72 -0.76 -2.28", "Ge 0.72 0.76 2.28", "Ge -2.30 0.83 -0.72", "Ge 2.30 -0.83 0.72", "Ge -0.82 2.33 0.75", "Ge 0.82 -2.34 -0.74", "Ge 2.10 2.10 -2.11", "Ge -2.10 -2.10 2.12", "Ge 3.59 0.70 -0.71", "Ge -3.59 -0.70 0.72", "Ge 0.70 3.59 -0.72", "Ge -0.70 -3.59 0.72", "Ge 0.72 0.71 -3.61", "Ge -0.72 -0.71 3.62"]}, "warnings_in_any_run_including_those_set_aside": {"cutoff_below_recommended": "The cutoff of 420 eV is below the recommended 500 eV.", "changed_orbitals": "An atom's p, d or f electrons moved to other orbitals or atoms between two SCF runs.", "neb_electronic_states": "The barrier may be based on energies from two different electronic states.", "band_order_not_read": "Two electronic states cross at the path's highest point.", "barrier_in_doubt": "The path is highest at an end point, so it has no barrier, to the accuracy of force_tolerance.", "neb_end_point": "The last end point is at least 0.006 eV higher than another geometry on the same side of the energy maximum, so the barrier from this end point is underestimated.", "gap_may_close": "At the first end point and image 1 and the last end point: The band gap may be spurious or overestimated because this calculation uses exact exchange with too few k-points."}, "run_times": ["a first look at one charge, with several r²SCAN relaxations side by side, in our DFT code (65 atoms): 1,640 s on 16 vCPUs (AMD EPYC).", "a stretch of the search, which is many r²SCAN relaxations and elastic bands, in our DFT code, 7 runs (65 to 217 atoms): 4,376 to 8,172 s each on 32 vCPUs (AMD EPYC, Intel Xeon).", "r²SCAN single point, in our DFT code, 6 runs (65 atoms): 57 to 126 s each on 16 vCPUs (AMD EPYC).", "r²SCAN single point, at the higher cutoff and on the finer mesh, in our DFT code, 5 runs (217 atoms): 596 to 876 s each on 32 vCPUs (AMD EPYC).", "relaxations in r²SCAN and then in HSE06, in our DFT code, 2 runs (65 atoms): 1,010 to 1,499 s each on 16 vCPUs (AMD EPYC).", "elastic bands in r²SCAN and then in HSE06, with their ends' relaxations, in our DFT code, 6 runs (65 atoms): 1,898 to 11,312 s each on 32 vCPUs (AMD EPYC, Intel Xeon).", "HSE06 single point, in our DFT code, 2 runs (65 atoms): 910 to 1,027 s each on 16 vCPUs (AMD EPYC).", "HSE06 single point, in our DFT code (65 atoms): 504 s on 32 vCPUs (AMD EPYC)."]}